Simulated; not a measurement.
{"formula": "Cs2NaInF6", "space_group": "Fm-3m", "property": "surface energy and band edges", "of": {"face": "(1 1 0)", "termination": "2 F, with Cs2NaInF2 at 1.48 Å beneath it as cut"}, "method": {"name": "r²SCAN on a slab, with HSE06 for the band edges that are marked so", "program": "dft", "known_error": "In our tests on ten faces, ionisation energies were on average 0.4 eV off in HSE06 and 0.8 in r²SCAN, and up to 1.1 and 1.7 too low (MgO), and seven faces' affinities 0.3 and 0.4 eV off on average, and up to 0.9 and 1.2; the surface energy is untested."}, "notes": ["The band edges are the crystal's own, and leave out the face's states in the gap.", "The cut parts a slightly buckled plane of atoms, and a face that ends in the whole plane can have very different values.", "The cut breaks 21.5 Cs–F (3.14 Å) and 7.2 Na–F (2.35 Å) bonds per nm², for the two new faces together.", "The slab is bare and stoichiometric. A learned potential (PET-OMat) chose its cut and starting positions, from which r²SCAN relaxed it, with its middle held. A reconstruction may have been missed.", "The remaining notes are on the crystal's structure and ground state.", "The gap of a halide in r²SCAN is typically 25 to 35% too narrow, by our tests."], "caution": "Some of these results are doubtful; see the notes after them.", "structure": {"cell": {"a": 8.885}, "sites": [["Cs", "8c", 0.25, 0.25, 0.25], ["Na", "4a", 0, 0, 0], ["In", "4b", 0.5, 0.5, 0.5], ["F", "24e", 0.2644, 0, 0]], "relaxed_in": "r²SCAN", "starting_structure": "a measured one from the Crystallography Open Database", "slab": {"atoms": 60, "thickness_A": 18.8, "surface_cell": {"a": 6.28, "b": 8.88, "gamma": 90.0}}}, "values": {"surface_energy_J_per_m2": 0.42, "ionisation_energy_eV": 8.75, "electron_affinity_eV": 2.24, "ionisation_energy_hse06_eV": 9.81, "electron_affinity_hse06_eV": 1.99, "gap_at_face_eV": 5.73, "filled_surface_states_above_valence_top_eV": 0.78, "tensile_surface_stress_averaged_over_directions_N_per_m": 0.0, "outer_atoms_move_out_from_slab_middle_A": {"F": -0.16}}, "ground_state": {"method": "r²SCAN", "program": "dft", "energy_above_hull_meV_per_atom": 0, "magnetic_order": "none"}, "notes_on_the_results": {"notes": ["The gap is wider than any in our tests, so the band edges may be off by more than in those."]}, "run_times": {"this_property": ["The learned potential PET-OMat, first guess at the structure, which DFT may not use (10 atoms): 9 s on 4 vCPUs (Intel Xeon).", "The learned potential PET-OMat, screening and relaxations of candidate slabs, 3 runs (at most 128 atoms): from 60 s (1 face) to 5.7 min (7 faces) on 16 vCPUs, summing to 8.2 min.", "r²SCAN relaxation in a fixed cell, 2 runs (cell with vacuum, 5 steps): 22 s (30 atoms, 9 k-points) and 38 s (40 atoms, 6 k-points) on 4 vCPUs (Intel Xeon 6975P-C).", "r²SCAN relaxation in a fixed cell, 4 runs (cell with vacuum): from 18 s (50 atoms, 9 k-points, 4 steps) to 33 s (60 atoms, 6 k-points, 5 steps) on 16 vCPUs (AMD EPYC), summing to 1.7 min.", "r²SCAN single point, 7 runs: from 6 s (10 atoms, 96 k-points) to 47 s (40 atoms, 12 k-points, cell with vacuum) on 4 vCPUs (AMD EPYC), summing to 2.5 min.", "r²SCAN single point, 5 runs (cell with vacuum): from 20 s (60 atoms, 12 k-points) to 39 s (80 atoms, 8 k-points) on 16 vCPUs, summing to 2.1 min.", "r²SCAN single point with band energies, 3 runs (cell with vacuum): from 37 s (50 atoms, 16 k-points, bands at 16 k-points) to 55 s (80 atoms, 8 k-points, bands at 14 k-points) on 16 vCPUs (AMD EPYC), summing to 2.2 min.", "r²SCAN single point with band energies, 2 runs (10 atoms, bands at 1 k-point): 6 s (3×3×3 k-mesh) and 7 s (4×4×4 k-mesh) on 4 vCPUs (AMD EPYC).", "HSE06 single point with band energies (10 atoms, 3×3×3 k-mesh, bands at 1 k-point): 8 s on 16 vCPUs (AMD EPYC).", "HSE06 single point, 3 runs (4 k-points, cell with vacuum): from 22 s (30 atoms) to 86 s (60 atoms) on 16 vCPUs (AMD EPYC), summing to 2.6 min.", "Together these used 4.8 vCPU-hours.", "These runs were for 3 cuts of its faces together."]}}